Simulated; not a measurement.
{"formula": "MnFe2Ge3", "space_group": "Cmmm", "property": "vacancy", "of": {"defect": "Mn vacancy", "charge": 0}, "method": {"name": "r²SCAN supercell, relaxed in a fixed cell", "program": "dft", "known_error": "In 25 pure metals the vacancy's energy was 0.3 eV from the measured one on average and up to 1.1 eV off; no alloy or metallic compound was checked, and of magnetic compounds only two oxides, whose O vacancies were 0.3 and 0.9 eV too high."}, "notes": ["It is in an antiferromagnetic supercell of 48 atoms that repeats every 9.6 Å.", "In the compound the chemical potential of Mn is at most its element's, and wherever it is lower, the vacancy costs less by as much.", "The remaining notes are on the crystal's structure and ground state.", "r²SCAN puts the magnetic metals Cr, Fe and Co too low in energy beside many of their compounds, so one that has been made can seem unstable, most of all where that element is among its competing phases.", "r²SCAN can give a metal moments that are too large, or that the real one lacks, and can choose the wrong order."], "structure": {"cell": {"a": 4.949, "b": 8.704, "c": 4.101}, "sites": [["Mn", "2a", 0, 0, 0], ["Fe", "4e", 0.25, 0.25, 0], ["Ge", "2b", 0.5, 0, 0], ["Ge", "4j", 0, 0.1671, 0.5]], "relaxed_in": "r²SCAN", "starting_structure": "a calculated one from the Open Quantum Materials Database"}, "values": {"formation_energy_with_its_atom_put_in_its_element_eV": 1.03, "the_same_with_no_atom_moved_eV": 1.19, "element_as": "antiferromagnetic δ-Mn (space group Im-3m, lower in r²SCAN than its usual form)", "change_of_net_moment_muB": 2.5}, "ground_state": {"method": "r²SCAN", "program": "dft", "energy_above_hull_meV_per_atom": 54, "magnetic_order": "antiferromagnetic"}, "notes_on_the_results": {"notes": ["Relaxing moves the nearest atoms: 6 Ge by 0.08 Å inwards; 4 Fe by 0.02 Å inwards.", "A learned potential (PET-OMat) gave DFT its first guess, and found no other low minimum by pushing the atoms around this vacancy."]}, "run_times": {"this_property": ["The learned potential PET-OMat, relaxations of a supercell with a vacancy (47 atoms, 1 defect position): 34 s on 16 vCPUs (Intel Xeon).", "r²SCAN relaxation in a fixed cell, 2 runs (3×3×3 k-mesh, spin-polarised): 31 s (48 atoms, 5 steps) and 45 s (47 atoms, 4 steps) on 16 vCPUs (Intel Xeon).", "r²SCAN single point (12 atoms, 864 k-points, spin-polarised): 12 s on 16 vCPUs (AMD EPYC).", "r²SCAN single point (12 atoms, 108 k-points, spin-polarised): 15 s on 4 vCPUs (Intel Xeon 6975P-C).", "r²SCAN single point, 2 runs (47 atoms, spin-polarised): 46 s (3×3×3 k-mesh) and 5.0 min (6×6×6 k-mesh) on 16 vCPUs (Intel Xeon).", "Together these used 2.1 vCPU-hours.", "Its runs, timed or not, include those on the perfect crystal, but not any shared ones behind its element's energy."]}}